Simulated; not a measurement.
{"formula": "Mn6CoRh", "space_group": "P4/mmm", "property": "magnetic ground state among collinear orders", "method": {"name": "r²SCAN", "program": "dft", "known_error": "On metals of V to Ni other than oxides and halides in our tests, it told rightly whether a magnet has a net moment or is an antiferromagnet in 82 of 96, made strong magnets' net moments 14% too large on average, and gave moments to 13 of 22 that have no magnetic order. Its competing phases and elements may have used any of our builds. Put on one zero, their energies agreed within 0.13 meV per atom in nine of ten, but about one magnetic run in fifty ended in another state."}, "notes": ["The moments are spins alone, and a site's is that within a sphere whose radius is about 0.4 of its atom's shortest bond.", "A label such as Mn1 counts that element's sites, in the structure's order.", "Moments that are too large can reverse the polarisation's sign, as they do in iron.", "r²SCAN puts the magnetic metals Cr, Fe and Co too low in energy beside many of their compounds, so one that has been made can seem unstable, most of all where that element is among its competing phases.", "In our tests r²SCAN made most magnetic metals' net moments too large, a few by over half. A weak moment can be several times too large, and even a large one may not be real.", "r²SCAN's large moments on Mn made several metals' volumes over 5% too large in our tests."], "caution": "Some of these results are doubtful; see the notes after them.", "structure": {"cell": {"a": 3.895, "c": 7.061}, "sites": [["Mn", "1a", 0, 0, 0], ["Mn", "1b", 0, 0, 0.5], ["Mn", "4i", 0, 0.5, 0.2402], ["Co", "1c", 0.5, 0.5, 0], ["Rh", "1d", 0.5, 0.5, 0.5]], "relaxed_in": "r²SCAN", "starting_structure": "a calculated one from the Alexandria database"}, "values": {"magnetic_order": "ferrimagnetic", "kind_of_order_is_decided_in_this_method": true, "net_moment_μB_per_formula_unit": 8.01, "magnetisation_T": 0.87, "site_moments_μB": {"Mn1": -3.71, "Mn2": -3.87, "Mn3": 3.49, "Co": 1.46, "Rh": 0.3}, "spin_polarisation_at_fermi_level_percent": -60, "list_of_orders": [{"order": "the ground state's order (spins opposed in all of the Mn1–Mn3 pairs at 2.58 Å, all of the Mn2–Mn3 pairs at 2.68 Å and all of the Co–Mn1 pairs at 2.75 Å)", "energy_meV_per_magnetic_atom": -294}, {"order": "spins opposed in half of the Mn1–Mn3 pairs at 2.58 Å, half of the Mn2–Mn3 pairs at 2.68 Å and none of the Co–Mn1 pairs at 2.75 Å (1.0 μB on Co)", "energy_meV_per_magnetic_atom": -228}, {"order": "spins opposed in half of the Mn1–Mn3 pairs at 2.58 Å, all of the Mn2–Mn3 pairs at 2.68 Å and none of the Co–Mn1 pairs at 2.75 Å", "energy_meV_per_magnetic_atom": -192}, {"order": "parallel spins (1.9 μB on Co)", "energy_meV_per_magnetic_atom": 0}]}, "ground_state": {"method": "r²SCAN", "program": "dft", "energy_above_hull_meV_per_atom": 50}, "notes_on_the_results": {"notes": ["By their coarse meshes of k-points, the list's energies can be several meV off.", "The polarisation is averaged over about 0.1 eV, and is negative since it favours the minority spin.", "Spins are opposed in all of the Mn1–Mn3 pairs at 2.58 Å and in all of the Mn2–Mn3 pairs at 2.68 Å.", "This is the lowest state found from 45 collinear starts. The list's distances and energies, per Mn or Co atom, are from rougher runs with fewer k-points, on one structure close to the final one. With the two compared states relaxed and with the full k-points, this state lies 262 meV per Mn or Co atom below parallel spins. The list leaves out further states, from −167 up.", "A start with parallel spins that is relaxed from this order's structure ends 234 meV per Mn or Co atom above it. So the larger difference holds a change of structure, and isn't only a coupling of the spins."]}}